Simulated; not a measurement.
{"formula": "YTa2Ga2", "space_group": "I4/mmm", "property": "orbital make-up of the electronic states", "method": {"name": "r²SCAN, with Löwdin's projections of the states", "program": "our DFT code", "known_error": "In our tests on 61 crystals, our DFT code and VASP agreed within 0.05 eV on a centre and 1 point on a share nine times in ten, but another choice of orbitals often changes a share by 10 to 60% of itself, and typically moves a centre by 0.1 eV, or by 0.3 for an early metal's d and 0.7 for a metal's p."}, "notes": ["Our DFT code projects the states on free atoms' orbitals, made orthogonal by Löwdin's method, and our own script averages over energy, so counts and shares are approximate.", "A shell's centre is the mean energy of the middle 80% of its filled states, over all its element's atoms, and its marks are the means around their 10% and 90% points. Its count includes its share of the bonds, so a formally empty shell has one too.", "Energies are from the Fermi level, and states are counted down to −17 eV. A shell may have gaps between its marks, so its centre is a mean and needn't be a level. Weight in a distant band can pull a mark far out, and the centre too.", "Densities of states are of both spins, and are converged to about 5%, except beside narrow peaks and in dips. Those at the Fermi level are averaged over about 0.1 eV, so beside a steep edge they take in its tail.", "The rest of the states lies in shells that aren't named, such as most elements' outer s, or in no orbital, as between the atoms. Most metals' empty p shells aren't projected on, so their neighbours' counts and shares take in part of that weight.", "The d shell of Y is wide enough to take in part of the neighbours' states, so its weight in the filled states and at the Fermi level can be too high.", "These states are calculated without spin–orbit coupling, which would split Ta 5d."], "values": {"filled_shells": {"Y 4d": {"electrons_per_atom": 2.0, "centre_eV": -1.78, "lower_mark_eV": -6.3, "upper_mark_eV": -0.3}, "Ta 5d": {"electrons_per_atom": 4.0, "centre_eV": -1.61, "lower_mark_eV": -4.4, "upper_mark_eV": -0.3}, "Ga 4s": {"electrons_per_atom": 1.1, "centre_eV": -6.84, "lower_mark_eV": -8.4, "upper_mark_eV": -3.4}, "Ga 4p": {"electrons_per_atom": 2.4, "centre_eV": -2.33, "lower_mark_eV": -5.6, "upper_mark_eV": -0.6}}, "states_at_the_fermi_level_per_eV_per_atom": 0.66, "mean_states_per_eV_per_atom_in_ranges_from_the_fermi_level": {"−1.5 to 0 eV": 1.03, "−0.3 to 0 eV": 0.89, "0 to 0.3 eV": 0.57, "0 to 1.5 eV": 0.38}, "shares_at_the_fermi_level_percent": {"Ta 5d": 64, "Ga 4p": 17, "Y 4d": 15, "Ga 4s": 1, "the rest": 4}, "states_at_the_fermi_level_per_eV_per_atom_of_its_element": {"Y 4d": 0.49, "Ta 5d": 1.04, "Ga 4s": 0.011, "Ga 4p": 0.28}}, "structure": {"cell": {"a": 4.01, "c": 12.187}, "sites": [["Y", "2a", 0, 0, 0], ["Ta", "4d", 0, 0.5, 0.25], ["Ga", "4e", 0, 0, 0.3998]], "relaxed_in": "r²SCAN", "starting_structure": "a calculated one from the Alexandria database"}, "ground_state": {"method": "r²SCAN", "program": "our DFT code", "energy_above_hull_meV_per_atom": 106, "magnetic_order": "none"}, "notes_on_the_results": {"notes": ["Within 1.5 eV of the Fermi level the density of states, per eV and atom and averaged over about 0.1 eV, is highest (1.26) at −0.90 eV. It stays above half of that from −2.28 to +0.03 eV, which reaches beyond those 1.5 eV. Within 1.5 eV of the Fermi level it is lowest (0.26) at +0.60 eV."]}, "run_times": {"this_property": ["Our DFT code, r²SCAN single point with density of states (5 atoms, 9×9×9 k-mesh, 17×17×17 k-mesh for the density of states): 85 s on 4 vCPUs (Intel Xeon)."]}}